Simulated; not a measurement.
{"formula": "MgCdSe2", "space_group": "R3m", "property": "Bader charges", "method": {"name": "r²SCAN+rVV10, with Bader's analysis of the density", "program": "our DFT code", "known_error": "In our tests on over 100 crystals, our DFT code's and VASP's mean charges of an element differed by 0.01 e in the median, and by about 0.3 e at most, in perchlorates, where our DFT code's match a calculation with all the electrons."}, "notes": ["Sites are numbered by element in the order of the structure's list, and are given only where an element's atoms differ by 0.05 e or more.", "A Bader charge is not an oxidation state: in a salt it's usually smaller, and in an alloy it also counts how the atoms share the space.", "Our own script averages the atoms' charges, and gives any maximum of the density on a bond between two like atoms of a non-metal or metalloid to those atoms.", "The remaining notes are on the crystal's structure and ground state.", "The gap in r²SCAN+rVV10 is typically 20 to 30% too narrow, by our tests."], "structure": {"cell": {"a": 4.256, "c": 20.802}, "sites": [["Mg", "3a", 0, 0, 0], ["Cd", "3a", 0, 0, 0.4979], ["Se", "3a", 0, 0, 0.3709], ["Se", "3a", 0, 0, 0.8768]], "relaxed_in": "r²SCAN+rVV10", "starting_structure": "a calculated one from the Alexandria database"}, "values": {"mean_charges_e": {"Mg": 1.65, "Cd": 0.81, "Se": -1.23}, "charges_of_unlike_sites_e": {"Se1": -1.43, "Se2": -1.02}, "mean_basin_volumes_Å3": {"Mg": 6.9, "Cd": 21.9, "Se": 40.0}}, "ground_state": {"method": "r²SCAN+rVV10", "program": "our DFT code", "energy_above_hull_meV_per_atom": 15, "magnetic_order": "none"}, "run_times": {"this_property": ["Our DFT code, r²SCAN+rVV10 single point with Bader charges (4 atoms, 392 k-points): 10 s on 4 vCPUs (AMD EPYC)."]}}